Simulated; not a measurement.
{"formula": "CsPbCoCl5", "space_group": "C2/c", "property": "orbital make-up of the electronic states", "method": {"name": "r²SCAN+U+rVV10 (U = 2.3 eV on Co), with Löwdin's projections of the states", "program": "our DFT code", "known_error": "In our tests on eleven compounds of Cr to Ni, VASP's U, which acts on other orbitals than our DFT code's, gave the d states 1 to 9 points more of the valence edge, in one made the lowest empty state another band's, and moved the d states' centre up by up to 0.4 eV and the anion's p down by up to 0.6 in the five where those were compared, while another choice of orbitals often changes a share by 10 to 60% of itself."}, "notes": ["Our DFT code projects the states on free atoms' orbitals, made orthogonal by Löwdin's method, and our own script averages over energy, so counts and shares are approximate.", "A shell's centre is the mean energy of the middle 80% of its filled states, over all its element's atoms, and its marks are the means around their 10% and 90% points. Its count includes its share of the bonds, so a formally empty shell has one too.", "Energies are from the valence-band top, and states are counted down to −12 eV, or −17 for Cs 5p, Pb 6s, Pb 6p and Cl 3p. A shell may have gaps between its marks, so its centre is a mean and needn't be a level. Weight in a distant band can pull a mark far out, and the centre too.", "The U lowers the filled states of the shell that it acts on and raises the empty ones, so these figures depend on its size.", "The shares of the highest filled and the lowest empty state are means over any states that are degenerate with them. Those within 0.3 eV can differ, since a flatter band nearby can outweigh that state.", "The rest of the states lies in shells that aren't named, such as most elements' outer s, or in no orbital, as between the atoms. Most metals' empty p shells aren't projected on, so their neighbours' counts and shares take in part of that weight.", "The empty d shell of Cs isn't projected on, so the other atoms' shares take in part of that weight.", "These states are calculated without spin–orbit coupling, which would split Cs 5p and Pb 6p.", "The remaining notes are on the crystal's structure and ground state.", "In our tests on five chlorides and bromides, the gap in r²SCAN with a U was up to 1.5 eV too narrow.", "With spin–orbit coupling a gap in r²SCAN+U+rVV10 is usually too narrow, so it needn't be nearer the real one than the gap without.", "r²SCAN+U+rVV10 can choose the wrong magnetic order, or give one to a crystal that really has none."], "caution": "The crystal's structure or ground state is in some doubt; see the notes after the results.", "values": {"filled_shells": {"Cs 5p": {"electrons_per_atom": 6.0, "centre_eV": -6.56, "lower_mark_eV": -6.7, "upper_mark_eV": -6.2}, "Pb 6s": {"electrons_per_atom": 2.0, "centre_eV": -6.0, "lower_mark_eV": -7.9, "upper_mark_eV": -0.4}, "Pb 6p": {"electrons_per_atom": 1.2, "centre_eV": null, "lower_mark_eV": null, "upper_mark_eV": -1.7}, "Co 3d": {"electrons_per_atom": 7.2, "centre_eV": -3.22, "lower_mark_eV": -4.9, "upper_mark_eV": -0.8}, "Cl 3p": {"electrons_per_atom": 5.6, "centre_eV": -1.97, "lower_mark_eV": -3.7, "upper_mark_eV": -0.9}}, "shares_within_0.3_eV_of_the_valence_band_top_percent": {"Cl 3p": 73, "Pb 6s": 19, "Co 3d": 5, "Pb 6p": 1, "the rest": 2}, "shares_within_0.3_eV_of_the_conduction_band_bottom_percent": {"Co 3d": 82, "Cl 3p": 8, "Pb 6p": 4, "the rest": 5}, "shares_of_the_highest_filled_state_percent": {"Cl 3p": 75, "Pb 6s": 22, "Co 3d": 1, "the rest": 1}, "shares_of_the_lowest_empty_state_percent": {"Co 3d": 77, "Pb 6p": 10, "Cl 3p": 6, "the rest": 7}}, "structure": {"cell": {"a": 9.234, "b": 12.662, "c": 9.849, "beta": 114.88}, "sites": [["Cs", "4e", 0, 0.3578, 0.25], ["Pb", "4a", 0, 0, 0], ["Co", "4e", 0, 0.6895, 0.25], ["Cl", "4e", 0, 0.0979, 0.25], ["Cl", "8f", 0.1113, 0.2109, 0.6258], ["Cl", "8f", 0.1791, 0.414, 0.9371]], "relaxed_in": "r²SCAN+U+rVV10 (U = 2.3 eV on Co)", "starting_structure": "a calculated one from the Alexandria database"}, "ground_state": {"method": "r²SCAN+U+rVV10", "program": "our DFT code", "energy_above_hull_meV_per_atom": 84, "magnetic_order": "antiferromagnetic"}, "notes_on_the_results": {"notes": ["Part of Pb 6p lies far down, among the s bands, which pull its lower mark down to −14.3 eV, and can pull its centre too, which comes out at −4.60 eV, so neither is given as a value.", "The highest energy at which Cs 5p holds most of the states is −6.36 eV, and the next band begins 1.40 eV above that.", "The remaining notes are on the crystal's structure and ground state.", "The electrons with a U may settle in several states, and this is the lowest that a search found in this cell."]}, "run_times": {"this_property": ["Our DFT code, r²SCAN+U+rVV10 single point with density of states (16 atoms, 48 k-points, 448-point k-mesh for the density of states, spin-polarised): 4.8 min on 16 vCPUs (Intel Xeon)."]}}